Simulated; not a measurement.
{"formula": "Rb3Li2UBr9", "space_group": "P-3m1", "property": "refractive index and optical absorption", "method": {"name": "r²SCAN+U by independent particles, moved to HSE06's gap, without excitons, local fields, phonons or spin–orbit coupling", "program": "dft", "known_error": "We have no test on magnets, and in our tests on 54 other crystals with direct gaps over 1.2 eV, it missed the refractive index measured below the gap by 3% on average."}, "notes": ["In a magnet one shift for all transitions is crude, and those within an ion's own shell, which colour many such crystals, are missing. With uranium, spin–orbit coupling could lower the edge by anything from almost nothing to about 1.2 eV, and no value from this spectrum is corrected for that. If p, d or f levels of uranium form a band edge, spin–orbit coupling mixes them, which can brighten a weak or forbidden transition, though not one that parity forbids, and can shrink the spread between polarisations. r²SCAN+U misplaces the f levels of uranium, so the transitions from or to them are unreliable.", "Spin–orbit coupling, which is left out, splits a partly filled f shell, and may change the gap and this spectrum markedly.", "The onsets share the error of HSE06's gap. We have no test on such magnets, and in our tests on four magnetic dioxides of actinides HSE06 missed the measured gap by 0.3 eV on average.", "The remaining notes are on the crystal's structure and ground state.", "The ground state's moments on uranium are the spins alone, without the orbital moments that spin–orbit coupling brings. The real moments on uranium, and their order, may be quite different, or they may vanish.", "In our tests on UO₂, CeO₂ and CeF₃, the gap in r²SCAN+U was about 1 to 3 eV too narrow (against the measured gaps in Chen and Kaltsoyannis, J. Phys. Chem. C 126, 11426, 2022; Lukens et al., Chemical Science, 2023; and Itoh et al., Journal of Luminescence, 2009).", "With spin–orbit coupling a gap in r²SCAN+U is usually too narrow, so it needn't be nearer the real one than the gap without.", "r²SCAN+U can choose the wrong magnetic order, or give one to a crystal that really has none."], "caution": "Some of these results are doubtful; see the notes after them.", "values": {"refractive_index_at_long_wavelengths": 1.74, "electronic_permittivity": 3.01, "refractive_index_at_589_nm": 1.77, "refractive_index_at_589_nm_by_polarisation": {"across c": 1.77, "along c": 1.78}, "birefringence_at_long_wavelengths": 0.007, "birefringence_at_589_nm": 0.009, "abbe_number": 26, "onset_of_direct_absorption_at_1_per_μm_eV": 3.72, "onset_above_band_gap_eV": 0.83, "onset_of_direct_absorption_at_10_per_μm_eV": 5.07, "direct_absorption_at_589_nm_per_μm": 0, "efficiency_of_an_ideal_solar_cell_0.5_μm_thick_by_direct_absorption_percent": 1.3}, "structure": {"cell": {"a": 7.743, "c": 9.768}, "sites": [["Rb", "1a", 0, 0, 0], ["Rb", "2d", "1/3", "2/3", 0.2816], ["Li", "2d", "1/3", "2/3", 0.8864], ["U", "1b", 0, 0, 0.5], ["Br", "3e", 0.5, 0, 0], ["Br", "6i", 0.1679, 0.8321, 0.6667]], "relaxed_in": "r²SCAN+U (U = 1 eV on uranium)", "starting_structure": "a calculated one from the Alexandria database"}, "ground_state": {"method": "r²SCAN+U", "program": "dft", "energy_above_hull_meV_per_atom": 31, "magnetic_order": "ferromagnetic", "kind_of_order_is_decided_in_this_method": false}, "notes_on_the_results": {"notes": ["Every transition is moved up by 1.28 eV, which makes the least direct gap 3.07 eV, as in HSE06. The band gap in HSE06 is 2.89 eV, and without phonons nothing is absorbed between the two.", "The transition across r²SCAN+U's least direct gap, at L, is forbidden or nearly so: its Kane energy 2|p|²/m is under 0.01 eV. The first transition at that point whose mean Kane energy is 1 eV or more lies 3.00 eV higher.", "Direct absorption that is under 1 per μm, but can still matter in a thick piece, begins at the least direct gap of 3.07 eV.", "Some polarisation reaches 1 per μm at 3.15 eV, but from 3.21 to 3.71 eV none does, and only at 3.73 eV do they all. By axis, it is first reached at 3.15 eV across c and 3.73 eV along c. In between, the strongest absorption falls back to 0.18 per μm, at 3.45 eV.", "Up to 10 eV, the mean ε₂, smoothed by 0.1 eV, has peaks of 1.3 at 5.5 eV, 2.5 at 7.3 eV and 4.4 at 9.4 eV.", "Sunlight (AM1.5G) offers 2.5 mA/cm² above the band gap of 2.89 eV, of which a film 500 nm thick on a mirror, with no reflection at its front, absorbs 0.6 by direct transitions. With only the radiative loss of a perfect absorber with that gap, a film's efficiency would be 1.3%.", "A weaker band lies below the main absorption, and the onset at 1 per μm may be either's.", "The remaining notes are on the crystal's structure and ground state.", "The magnetic order is undecided, since the lowest states are too close to rank with confidence. The spins lie 7.7 Å or more apart and hardly couple, so they would be paramagnetic at all but the lowest temperatures.", "The gap depends on the order: in r²SCAN+U and on the same k-points, another state, with opposed spins and no net moment, has a gap that is 0.10 eV wider."]}, "run_times": {"this_property": ["HSE06 single point with band energies (15 atoms, 18 k-points, bands at 3 k-points, spin-polarised): 4.2 min on 16 vCPUs (Intel Xeon).", "HSE06 single point with band energies (15 atoms, 18 k-points, bands at 3 k-points, spin-polarised): 13 min on 32 vCPUs (Intel Xeon).", "PBEsol+U single point, 7 runs (15 atoms, 9 k-points, spin-polarised): 39 s to 2.7 min each on 4 vCPUs (Intel Xeon), summing to 12 min.", "PBEsol+U search for the lowest filling of the orbitals (15 atoms, 9 k-points, spin-polarised, light settings): 14 min on 4 vCPUs (Intel Xeon).", "r²SCAN+U single point with independent-particle optics, 2 runs (15 atoms, 144 k-points, spin-polarised): 63 s (1 k-point for the optics, 42 empty bands) and 13 min (99 empty bands, k·p interpolation between the k-points) on 16 vCPUs (Intel Xeon).", "Together these used 13 vCPU-hours."]}}